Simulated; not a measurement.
{"formula": "Ni2VS3", "space_group": "P2_1/m", "property": "magnetic moments under pressure", "method": {"name": "r²SCAN+rVV10, from cells of slightly less and more volume with the shape and atoms relaxed, at 0 K", "program": "dft", "known_error": "In our tests of r²SCAN on three strongly magnetic metals, the net moment's fall with pressure was within 12% of the measured one in two of them, but three times too small in YFe₂, and in 29 crystals whose d ln m/d ln V was 1 or more, another meta-GGA found no magnetic order in half, and typically differed by a factor of two in the rest."}, "notes": ["Its molecules, chains or layers are only weakly bound to one another, so the modulus, and any slope per GPa, is rough.", "The remaining notes are on the crystal's structure and ground state.", "Without a U, r²SCAN+rVV10 can turn an insulating sulfide or selenide with moments into a metal, as r²SCAN did GaV₄S₈ in our tests, though most such metals had no gap in HSE06 either."], "caution": "The crystal's structure or ground state is in some doubt; see the notes after the results.", "structure": {"cell": {"a": 6.41, "b": 3.385, "c": 9.054, "beta": 100.91}, "sites": [["Ni", "2e", 0.0749, 0.25, 0.423], ["Ni", "2e", 0.6008, 0.25, 0.0854], ["V", "2e", 0.2206, 0.25, 0.7086], ["S", "2e", 0.5583, 0.25, 0.8308], ["S", "2e", 0.7273, 0.25, 0.4823], ["S", "2e", 0.949, 0.25, 0.1761]], "relaxed_in": "r²SCAN+rVV10", "starting_structure": "a calculated one from the Alexandria database"}, "values": {"log_moment_slope_with_log_volume": 3.63, "hydrostatic_bulk_modulus_GPa": 35.1}, "ground_state": {"method": "r²SCAN+rVV10", "program": "dft", "energy_above_hull_meV_per_atom": 113, "magnetic_order": "ferrimagnetic", "kind_of_order_is_decided_in_this_method": false}, "notes_on_the_results": {"notes": ["With 2% less and more volume (steps of 0.02 in ln V), and the shape and atoms relaxed, in the same magnetic order, the pressure changes by +0.78 and −0.63 GPa, which is a bulk modulus of 35.1 GPa. Each 1% of volume changes a by 0.54%, b by 0.14% and c by 0.44%, and the angles too.", "The integral of the spin density's size, which is 0.31 μB per atom, changes by −7.62% when squeezed and by +6.88% when stretched, so d ln m/d ln V is 3.63. The net moment changes by −0.026 and +0.020 μB per formula unit.", "The remaining notes are on the crystal's structure and ground state.", "DFT often gives a metal weak moments that the real one lacks, so this one's may not be real."]}, "run_times": {"this_property": ["r²SCAN+rVV10 relaxation in a fixed cell, 7 runs (12 atoms, 448 k-points, spin-polarised): from 55 s (2 steps) to 2.3 min (5 steps) on 16 vCPUs (Intel Xeon), summing to 12 min."]}}